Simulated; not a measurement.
{"property": "core-level binding energies and their shifts (XPS)", "surface": "bare Cu(111)", "species": "InMe3 (trimethylindium), after a reaction on the surface. It is split into CH3In (bonded to the surface's Cu) and 2 × CH3 (bonded to the surface's Cu). Within the adsorbate 2 In–C bonds opened.", "structure_from": "r²SCAN+rVV10 in our DFT code relaxed it, after a search with a learned potential. That search was for the whole adsorbate and met this product on the way, so other products may lie lower, and the barrier to it wasn't calculated. In that functional it lies at -1.96 eV from the clean slab and the free adsorbate.", "series": ["Core levels of the products of the adsorption of compounds of In on bare Cu(111), changing the ligands", "Core levels of the products of the adsorption of the compounds MMe3 on bare Cu(111), changing the central atom M", "Core levels of the products of the adsorption of InMe3 on the close-packed faces of bare metals, changing the metal", "Core levels of the products of the adsorption of InMe3 on bare Cu, changing the face", "Core levels of the products of the adsorption of InMe3 on the metals, nitrides and oxides that meet in selective deposition, changing the surface"], "slab": "The slab was cut from the bulk crystal, with 4 atomic layers. The lowest 2 are held at the bulk's places. Here its cell has 64 Cu, In, 3 C and 9 H in all, on 0.88 nm², which makes 1.14 of the added species per nm².", "definition": "A binding energy is the energy that takes one electron out of that atom's core shell, with the other electrons relaxed and the nuclei held, as in the main line of an X-ray photoelectron spectrum (XPS). It counts from the Fermi level. For a shift from a gas, the clean face's work function is added. A shift is this line less the other, so that a positive one is a higher binding energy. Its initial-state part is the change in the depth of the shell's Kohn–Sham level without a hole, and its final-state part is the rest, which is negative where the hole is better screened. Satellites, multiplets and vibrations are left out.", "method": "Plane-wave PAW DFT in VASP 6.6.1, in r²SCAN, RPBE and PBEsol, all on that one structure, with a cutoff of 450 eV, real-space projectors, Gaussian smearing of 0.15 eV, a shifted 4×4 mesh, and the Coulomb kernel cut off across the vacuum. The PAW files are Cu, In_d, C and H. Each energy is the difference of two self-consistent total energies, with and without the hole (ΔSCF). The hole is spherical and has no spin, and the rest of the core is frozen. The runs have no spin. The electron goes to the Fermi level. Our own classical correction, for a charge and its mirror image with the calculated dipole, takes out the repulsion of the hole's periodic images. Charges are Bader's, from critic2, and count the hole's own. They're only a rough guide to a shift, since a hole makes its atom's basin swell, and the border between two atoms of one element moves easily. So a species' gain of Bader electrons overstates what the hole draws from the slab, most of all where its atom is bonded to the surface. A bond here is a distance within about 0.4 Å of the sum of two covalent radii.", "scale": "The calculation gives only differences, so each functional is made to match one measured line of each element, which no shift depends on: In 3d5/2 at 443.9 eV from the Fermi level in indium (as given by the X-Ray Data Booklet); C 1s at 290.84 eV in CH4 gas (as given by Wang and Chong, 2025); Cu 2p3/2 at 932.7 eV from the Fermi level in copper (as given by the X-Ray Data Booklet).", "known_errors": "Our lab check was on faces of metals, clean and with atoms or small molecules. r²SCAN missed 19 measured shifts of the substrate's own top atoms by 0.07 eV on average, or 20% of their mean size (RPBE by 0.06 eV and PBEsol by 0.06 eV), and by 0.1 at most, and had the right sign in 15 of the 15 of 0.2 eV or more. It missed 34 binding energies by 0.20 eV on average, or 0.05% (RPBE by 0.26 eV and PBEsol by 0.27 eV), and by 0.7 at most. In a change of those from one species or surface to another it missed by 0.29 eV, or 23% of the changes' mean size. That met our own marks. It had no case like this one, with such a species on this sort of substrate, so these values' errors may be larger. The scale of In is set in a metallic crystal, and carries over to other materials less well. On such scales r²SCAN's binding energies of gases were off from measurements by -0.1 to +0.1 eV for Sn, -1.2 to -0.3 eV for Ti, -1.1 to -0.3 eV for Cr, +0.3 to +0.4 eV for Fe and +0.2 to +0.9 eV for Co (at most 0.3%), and no other element was tested. A distance between such a line and another element's has that error too, and shifts between like compounds should be surer. On the molecules by which we chose the PAW files, r²SCAN's shifts differed on average from those of all-electron PySCF, whose whole core relaxes, by 0.04 eV for In (2%; 3 molecules; 0.08 eV in the final-state part alone), 0.05 eV for C (1%; 10 molecules; 0.03 eV in the final-state part alone) and 0.09 eV for Cu (16%; 3 molecules; 0.10 eV in the final-state part alone). In tests on Al, Cu or Ru, a line moved by 0.02 eV on average and 0.07 at most with the holes twice as far apart, at the same coverage (6 holes, in PBEsol); by 0.01 eV on average and 0.02 at most with a finer k-mesh (6 holes, in PBEsol); by 0.04 eV on average and 0.14 at most with a cutoff of 600 eV and exact projectors (6 holes, in r²SCAN). At the top of a tall species the holes' distance moved one by 0.11 eV. No thicker slab of a metal was tested. No shift of a surface species from a free molecule was checked against measurements, and such a one also has the error of the face's vacuum level. The lines are for this coverage, and include the field of the species in the other cells. In three PBEsol tests outside metals, a quarter of the coverage moved a line by 0.14 to 0.37 eV, or 14 to 27% of the species' change to the vacuum level. A line also depends on its structure: bonds 0.02 Å shorter moved one molecule's Hf 4f by 0.22 eV.", "substrate": {"about": "Its own lines are of a hole in a supercell of 64 atoms of the bulk crystal, at the slab's calculated lattice. The scales' crystals have lattices of their own, so even a pure metal's line can differ a little from the one that sets its scale.", "binding_energy_eV": {"Cu 2p3/2": {"r²SCAN": 932.8, "RPBE": 932.81, "PBEsol": 932.81}}, "clean_face's_work_function_eV": {"r²SCAN": 4.85, "RPBE": 4.61, "PBEsol": 4.92}, "work_function_with_the_species_in_r²SCAN_eV": 3.85}, "lines": [{"line": "In 3d5/2", "atom": "In1", "which_is": "In in CH3In, bonded to C, and to 3 Cu of the surface", "atoms_like_it_with_itself": 1, "bond_lengths_ang": {"C": [2.16], "surface Cu": [2.54, 2.54, 2.67]}, "height_over_the_clean_face's_outermost_heavy_atom_ang": 2.1, "binding_energy_eV": {"r²SCAN": 444.07, "RPBE": 444.12, "PBEsol": 444.13}, "shifts": [{"from": "free InMe3's In bonded to 3 C", "eV": {"r²SCAN": -1.57, "RPBE": -1.67, "PBEsol": -1.46}, "initial-state_part_in_r²SCAN_eV": 1.68, "final-state_part_in_r²SCAN_eV": -3.25}], "in_r²SCAN": {"bader_charge_without_and_with_the_hole_e": [0.68, 0.56], "species'_gain_of_bader_electrons_with_the_hole": 1.1, "correction_for_the_hole's_images_already_included_eV": 0.0}}, {"line": "C 1s", "atom": "C2", "which_is": "C in CH3, bonded to 3 H, and to 3 Cu of the surface", "atoms_like_it_with_itself": 2, "bond_lengths_ang": {"H": [1.1, 1.1, 1.1], "surface Cu": [2.18, 2.24, 2.24]}, "height_over_the_clean_face's_outermost_heavy_atom_ang": 1.7, "binding_energy_eV": {"r²SCAN": 283.72, "RPBE": 283.82, "PBEsol": 283.85}, "shifts": [{"from": "free InMe3's C bonded to 3 H and In", "eV": {"r²SCAN": -0.77, "RPBE": -0.9, "PBEsol": -0.7}, "initial-state_part_in_r²SCAN_eV": 1.98, "final-state_part_in_r²SCAN_eV": -2.75}], "in_r²SCAN": {"bader_charge_without_and_with_the_hole_e": [-0.41, -1.2], "species'_gain_of_bader_electrons_with_the_hole": 0.67, "correction_for_the_hole's_images_already_included_eV": -0.01}}, {"line": "C 1s", "atom": "C3", "which_is": "C in CH3In, bonded to 3 H and In", "atoms_like_it_with_itself": 1, "bond_lengths_ang": {"H": [1.09, 1.09, 1.09], "In": [2.16]}, "height_over_the_clean_face's_outermost_heavy_atom_ang": 4.2, "doubt": "With a hole in every cell the work function is under 2 eV, so the species probably draws too many electrons. In one such test, putting the holes twice as far apart cut those by 30%, and the line by 0.11 eV. The hole draws much of an electron from the slab, although it lies over 4 Å above the surface. That state may be weak in a spectrum, whose main line would then lie higher.", "binding_energy_eV": {"r²SCAN": 283.92, "RPBE": 284.01, "PBEsol": 284.02}, "shifts": [{"from": "free InMe3's C bonded to 3 H and In", "eV": {"r²SCAN": -0.58, "RPBE": -0.71, "PBEsol": -0.53}, "initial-state_part_in_r²SCAN_eV": 1.49, "final-state_part_in_r²SCAN_eV": -2.07}], "in_r²SCAN": {"bader_charge_without_and_with_the_hole_e": [-0.34, -1.19], "species'_gain_of_bader_electrons_with_the_hole": 0.93, "correction_for_the_hole's_images_already_included_eV": -0.16}}, {"line": "Cu 2p3/2", "atom": "Cu4", "which_is": "surface Cu bonded to 9 Cu, and to In of the species", "atoms_like_it_with_itself": 3, "bond_lengths_ang": {"Cu": "2.45 to 2.58", "species In": [2.54]}, "height_over_the_clean_face's_outermost_heavy_atom_ang": 0.0, "binding_energy_eV": {"r²SCAN": 932.89, "RPBE": 932.9, "PBEsol": 932.9}, "shifts": [{"from": "the substrate's own line", "eV": {"r²SCAN": 0.09, "RPBE": 0.09, "PBEsol": 0.08}, "initial-state_part_in_r²SCAN_eV": 0.09, "final-state_part_in_r²SCAN_eV": 0.0}], "in_r²SCAN": {"bader_charge_without_and_with_the_hole_e": [-0.13, 0.37], "range_of_the_like_atoms'_initial-state_shifts_from_this_one_eV": [-0.16, 0.0], "correction_for_the_hole's_images_already_included_eV": 0.0}}, {"line": "Cu 2p3/2", "atom": "Cu5", "which_is": "surface Cu bonded to 9 Cu, and to C of the species", "atoms_like_it_with_itself": 6, "bond_lengths_ang": {"Cu": "2.49 to 2.56", "species C": [2.19]}, "height_over_the_clean_face's_outermost_heavy_atom_ang": 0.1, "binding_energy_eV": {"r²SCAN": 932.62, "RPBE": 932.64, "PBEsol": 932.64}, "shifts": [{"from": "the substrate's own line", "eV": {"r²SCAN": -0.18, "RPBE": -0.17, "PBEsol": -0.17}, "initial-state_part_in_r²SCAN_eV": -0.22, "final-state_part_in_r²SCAN_eV": 0.04}], "in_r²SCAN": {"bader_charge_without_and_with_the_hole_e": [0.13, 0.63], "range_of_the_like_atoms'_initial-state_shifts_from_this_one_eV": [-0.03, 0.05], "correction_for_the_hole's_images_already_included_eV": 0.0}}], "agreement_of_the_functionals": {"shifts_whose_sign_they_agree_on": 4, "shifts_whose_sign_they_disagree_on": 0, "other_shifts_within_0.1_eV_of_zero_in_one_or_more": 1, "their_mean_span": "0.12 eV, or 19% of the shifts' mean size"}, "clean_face's_top_atoms'_binding_energies_in_r²SCAN_eV": ["Cu bonded to 9 Cu, 0.0 Å deep: 932.48", "Cu bonded to 12 Cu, 2.0 Å deep: 932.77"], "structure": {"about": "In Å, with z along the outward normal. The atoms with lines are numbered, and the rest of the species and the slab's nearest atoms follow.", "cell_ang": [[10.07, 0.0, 0.0], [-5.035, 8.721, 0.0], [0.0, 0.0, 21.0]], "atoms": ["In1 0.00 0.00 0.00", "C2 6.02 2.34 -0.33", "C3 -0.04 0.02 2.15", "Cu4 1.09 0.87 -2.12", "Cu5 3.56 5.20 -2.02", "H 0.08 1.05 2.51", "H 0.77 -0.59 2.54", "H -0.99 -0.37 2.51", "H 6.01 1.32 0.10", "H 5.14 2.85 0.08", "H 6.89 2.85 0.10", "C 2.35 4.46 -0.35", "H 1.47 4.97 0.07", "H 2.35 3.44 0.08", "H 3.23 4.97 0.08", "Cu 2.32 3.04 -2.02", "Cu 1.06 5.21 -2.02", "Cu 7.34 3.02 -2.00", "Cu 6.09 0.85 -2.00", "Cu 4.87 3.00 -2.06", "Cu 2.33 1.60 -4.10", "Cu 3.56 0.82 -2.11", "Cu -0.18 1.56 -4.14", "Cu -0.21 -1.37 -2.12", "Cu 1.07 -0.62 -4.14", "Cu 2.31 -1.33 -2.04", "Cu -0.23 3.01 -2.10", "Cu -1.44 0.83 -2.09", "Cu 4.82 5.91 -4.10", "Cu 3.61 3.73 -4.09", "Cu 2.33 5.92 -4.11", "Cu 6.10 5.23 -2.11", "Cu 2.32 7.42 -2.10", "Cu 1.07 3.75 -4.11", "Cu 3.58 -0.62 -4.12", "Cu -1.44 -0.62 -4.14"]}, "run_times": ["the ground state of a slab in VASP, in PBEsol and then RPBE and then r²SCAN (77 atoms): 1,912 s on 16 vCPUs (AMD EPYC).", "a core hole of a slab in VASP, in PBEsol and then RPBE and then r²SCAN, 5 runs (77 atoms): 1,705 to 3,142 s each on 16 vCPUs (AMD EPYC, Intel Xeon)."]}